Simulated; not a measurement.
{"formula": "Rb2TaCl4F2", "space_group": "C2/m", "property": "effective masses", "method": {"name": "r²SCAN+rVV10 without spin–orbit coupling or phonons, as the bare bands' conductivity masses, averaged over each edge's carriers at 300 K", "program": "The DFT code and BoltzTraP2 26.3.1"}, "notes": ["A carrier's mass is the harmonic mean over directions.", "The distance to the next band is the least at one k-point, among the states within 0.1 eV of the edge.", "Spin–orbit coupling on its heavy atoms can change the masses markedly.", "The moments are held in their order, which a real crystal may have lost at 300 K. Another order, even of nearly the same energy, can halve or double a heavy mass.", "Values are capped at 50 mₑ. A heavier mass is only rough, and the interpolation's noise can make it far too light.", "The remaining notes are on the crystal's structure and ground state.", "Without a U, the gap in r²SCAN+rVV10 of a compound with moments on an open d shell can be several times too narrow.", "The magnetic orders were compared without spin–orbit coupling, which is strong on Ta, and can change which is lowest.", "r²SCAN+rVV10 can choose the wrong magnetic order, or give one to a crystal that really has none."], "caution": "Some of these results are doubtful; see the notes after them.", "structure": {"cell": {"a": 8.958, "b": 10.061, "c": 6.73, "beta": 131.56}, "sites": [["Rb", "4g", 0, 0.2181, 0], ["Ta", "2c", 0, 0, 0.5], ["Cl", "4h", 0, 0.2432, 0.5], ["Cl", "4i", 0.2851, 0, 0.9775], ["F", "4i", 0.1674, 0, 0.4175]], "relaxed_in": "r²SCAN+rVV10", "starting_structure": "a calculated one, made by putting other elements into a structure from the Materials Project or the Crystallography Open Database and relaxing it with the learned potential PET-OMat"}, "values": {"electron_mass_mₑ": 13, "electron_masses_by_direction_mₑ": {"along b": 7.7, "along a": 10, "normal to the ab plane": "over 50"}, "electron_density_of_states_mass_mₑ": 8.9, "effective_density_of_conduction_states_at_300_K_per_cm3": 6.6e+20, "distance_to_the_next_conduction_band_of_its_spin_eV": 0.0, "hole_mass_mₑ": "over 50", "hole_masses_by_direction_mₑ": {"along b": 41, "normal to the ab plane": "over 50", "along a": "over 50"}, "hole_density_of_states_mass_mₑ": 17, "effective_density_of_valence_states_at_300_K_per_cm3": 1.8e+21, "distance_to_the_next_valence_band_of_its_spin_eV": 2.99}, "ground_state": {"method": "r²SCAN+rVV10", "program": "dft", "energy_above_hull_meV_per_atom": 14, "magnetic_order": "antiferromagnetic"}, "notes_on_the_results": {"notes": ["Electrons: 7.73 mₑ along b, 10.3 along a and 610 normal to the ab plane, with a harmonic mean of 13.2. Their density-of-states mass, with all bands and valleys, is 8.86 mₑ. At the edge's own wavevector, the next band of its spin lies 0.10 eV higher. Among the states within 0.1 eV of the edge, that vertical distance falls to zero.", "Holes: 41.4 mₑ along b, 52 normal to the ab plane and 240 along a, with a harmonic mean of 63. Their density-of-states mass, with all bands and valleys, is 17.3 mₑ. At the edge's own wavevector, the next band of its spin lies 3.28 eV lower. Among the states within 0.1 eV of the edge, that vertical distance falls to about 2.99 eV.", "The gap of these bands, 1.41 eV, is well under HSE06's, 2.48, so their edges may be other states than the real ones, or have other shapes.", "The magnetic cell is twice as large as the crystal's primitive cell. That folds the bands, so the next band can be the same one, brought from another wavevector."], "on_the_method": {"known_error": "We have no test on magnets or on bands as narrow as its electrons' and holes', whose masses depend strongly on the functional, and whose real carriers often hop as small polarons."}}, "run_times": {"this_property": ["r²SCAN+rVV10 single point with band energies, 4 runs (18 atoms, 96 k-points, spin-polarised): from 31 s (bands at 34 k-points) to 1.9 min (bands at 320 k-points) on 16 vCPUs (Intel Xeon), summing to 5.5 min.", "BoltzTraP2, band interpolation and Boltzmann transport (18 atoms, 12 bands, 149 irreducible k-points): 4 s on 4 vCPUs (Intel Xeon).", "Together these used 89 vCPU-minutes."]}}